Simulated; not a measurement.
{"property": "capture of carriers at a defect's level", "host": "wurtzite GaN", "formula": "GaN", "space_group": "P6_3mc", "defect": "Ca on a site of Ga next to Li on a site of Ga", "symbol": "Ca_Ga–Li_Ga", "level": "(0/-1)", "method": "Every value is calculated by DFT, and not measured, in our plane-wave PAW DFT code. Each is under its method's name: the screened hybrid HSE06; DD-r²SCAN, which is r²SCAN with a share of 1/ε∞ = 0.184 of unscreened exact exchange; the middle-range hybrid HISS; or plain r²SCAN, whose gap is too narrow. The cell has 156 sites, on r²SCAN's lattice, with one mean-value k-point and smooth cutoffs centred on 480 eV (HSE06 and HISS) and 510 eV (DD-r²SCAN and r²SCAN). Each charge's start came from a search of many sites, shapes and spins in r²SCAN and HSE06, on an earlier build. HSE06 relaxed those starts. To find two states that a downhill path joins, one charge's structure is then given the other charge and relaxed. Each method relaxed both states at those spins, and followed each along the line through the minima, with closed shells kept unpolarised. Lower electronic states were searched for at both minima's structures, and not at the other points. The points take a looser SCF tolerance than the default, which moved a test's energy by under 0.2 meV. Where the carrier leaves its orbital on the defect, the difference of the two curves is extended as a straight line. Levels have Kumagai and Oba's correction (Phys. Rev. B 89, 195205), and count from that method's own band edges. The ions beyond the cell are added, as a second vibration that a point charge displaces, to the relaxation energies, Huang–Rhys factors, light, barriers and cross-sections. Cross-sections follow Alkauskas, Yan and Van de Walle (Phys. Rev. B 90, 075202), on each method's anharmonic curves. All take HSE06's electron–phonon coupling with the bands within 26 meV of the edge, uncorrected for the cell's charge, and a point charge's Sommerfeld factor at HSE06's harmonic mean mass. That analysis is by our own code. There is no spin–orbit coupling, dispersion term, vibrational entropy or narrowing of the gap by vibrations.", "lab_check": {"result": "This kind missed most of the marks that were set before it was compared with measurements. Only its levels passed. The figures are HSE06's, mostly for Si, Ge and GaN, and no gate oxide or silicon nitride was checked.", "levels": "Passed in HSE06 and DD-r²SCAN, and missed in the other two. 55 of 57 were found, and missed by 0.13 eV on average (10% of the gap), and by up to 0.67. DD-r²SCAN's missed by 0.13, HISS's by 0.18 and r²SCAN's by 0.28. Differences within a host missed by 0.14 eV, which is 90% of their mean size, though those over 0.2 eV had the right sign in 93% of pairs. The only three in oxides (Ga₂O₃ and ZnO) were all about 0.4 eV too shallow (34 to 71% of their depth). HSE06's gaps of GaN and AlN are 8% too narrow, and the other hybrids' 5 to 16% too wide. Oxides' gaps may be further off.", "relaxation_energies": "Missed. 20 were too large by 0.17 eV on average (53% of the measured mean), as an offset and not a factor, and the other hybrids' were larger still. In GaN about 0.07 eV of that comes from how the measured ones are defined. Changes within a host were good to 28%, and those over 0.1 eV had the right sign in 96% of pairs. Ten phonon energies were 37% too low, largely as they leave out the ions beyond the cell.", "light": "Missed. All 16 energies were too low, by 0.45 eV on average (17%; DD-r²SCAN's missed by 12% and HISS's by 11%) and by up to 1.3 in ZnO, though changes over 0.2 eV within a host all had the right sign. Ten widths in GaN were within 11% on average, but their order was unreliable.", "cross_sections": "Missed badly. 30 of 44 got a value. The 16 that release under three times their relaxation energy were off by a median factor of 10, and by up to 10⁵. The other 14 were off by a median factor of about 6,000, and by up to 10¹⁰ or more, nearly all too low, as were all 7 at attractive centres.", "barriers": "Missed. The cross-sections' own had a value for only 11, which missed by 0.02 eV on average, or as much as their size. Of the 16 classical barriers on the curves, 8 were under 0.1 eV, and the rest were 0.12 to 2.3 eV. So a high barrier or a small cross-section here doesn't show that the real capture is slow."}, "known_error": "A random sample, of 69 levels of 25 defects, was repeated in HSE06 in a cell about twice as large, at one k-point. In gaps over 2 eV the levels moved by 0.3% of the gap on average, the relaxation energies by 1.5% of their mean and the barriers by 5% of theirs. In narrower gaps those were 1.3%, 7% and 27%, the last mostly in a few cases. Cross-sections typically moved under twofold, but at worst by over 10⁵ (in Ge). By the later, fuller set of those repeats, about one in nine distances between the minima, and one in seven Huang–Rhys factors, moved by 10% or more. Searching 26 crossings in all coordinates changed their barriers by about 20% of their mean, and lowered 5 by over 0.1 eV. In a small cell, VASP's HSE06 repeated 172 sums of the two relaxation energies to 0.3% of their mean in the wider gaps, and to 0.5% in the narrower. In one more it ended in another electronic state, and was 55% higher. A barrier that rests on an extended curve is rough. Searching 61 defects again, with three times the random moves, found a lower state at 7 of their 183 stable charges (4%).", "definitions": "Q is the mass-weighted distance along the straight line from the higher charge's minimum (x = 0) to the lower's (x = 1). A charge's relaxation energy is its energy at the other's structure above its own minimum. Its phonon energy is from the cell's curvature along Q about that minimum, and its Huang–Rhys factor counts the phonons in its relaxation. A barrier on the curves is the least classical energy at which the two states meet, with the carrier at its band's edge. Tunnelling or a crossing off the line can make a real activation energy far lower, and a repulsive centre's field adds to it. Marcus's is (released − λ)²/4λ, for the mean relaxation energy λ, where the two are within twofold. A capture is inverted if it releases more than the final charge's relaxation energy. Light's energies are vertical ones, between the level and that band's edge. They're given where they lie in the gap and both charges keep the carrier on the defect, and don't show that it glows. A width is at half height, for a Gaussian. It takes one vibration along the line for all those in the cell, and so is narrower than they would give wherever soft and stiff ones both take part. A cross-section is for direct capture by many phonons alone, into one final structure, and is the coefficient over √(3kT/m), with the density-of-states mass. It leaves out capture through excited or hydrogen-like states, other vibrations, Auger capture and light, so a real one can be far larger. The carrier is taken to be in its band, though many oxides trap holes by themselves. A host's atom between the sites, with an empty site beside it, has sometimes just swung aside by about 1 Å, with its bonds whole. A small v is a vacancy.", "notes_with_values_in_HSE06_unless_they_name_another_method": ["Some of these results are doubtful; see the notes after them."], "band_gap_eV": {"HSE06": 3.21, "DD-r²SCAN": 3.69, "HISS": 4.06, "r²SCAN": 2.36}, "level_above_valence_band_eV": {"HSE06": 2.74, "DD-r²SCAN": 2.92, "HISS": 3.18, "r²SCAN": 2.13}, "distance_between_the_minima_u½Å": {"HSE06": 3.18, "DD-r²SCAN": 3.17, "HISS": 3.16, "r²SCAN": 3.15}, "longest_move_of_an_atom_Å": {"HSE06": 0.32, "DD-r²SCAN": 0.32, "HISS": 0.33, "r²SCAN": 0.32}, "part_of_each_relaxation_energy_from_ions_beyond_the_cell_eV": 0.14, "states": [{"charge": 0, "net_spin_μB": 1, "structure_in_HSE06": "One N lies between the sites, with 1 N at 1.36 Å, 1 Li at 1.97 Å and 2 Ga at 2.02 Å. One Ca lies 0.42 Å from a 4-fold site of Ga, with 4 N at 2.23 to 2.52 Å. One Li lies 0.39 Å from a 4-fold site of Ga, with 4 N at 1.88 to 2.07 Å. A 4-fold site of N is empty, 1.02 Å from the N, 4.50 Å from the Ca and 2.04 Å from the Li.", "relaxation_energy_eV": {"HSE06": 0.98, "DD-r²SCAN": 1.01, "HISS": 1.08, "r²SCAN": 0.9}, "phonon_energy_meV": {"HSE06": 26, "DD-r²SCAN": 26, "HISS": 28, "r²SCAN": 25}, "Huang_Rhys_factor": {"HSE06": 34.0, "DD-r²SCAN": 34.0, "HISS": 35.0, "r²SCAN": 32.0}}, {"charge": -1, "net_spin_μB": 2, "structure_in_HSE06": "One N lies between the sites, with 1 N at 1.35 Å, 1 Li at 1.93 Å and 2 Ga at 2.02 to 2.03 Å. One Ca lies 0.39 Å from a 4-fold site of Ga, with 4 N at 2.23 to 2.43 Å. One Li lies 0.40 Å from a 4-fold site of Ga, with 4 N at 1.89 to 2.17 Å. A 4-fold site of N is empty, 1.17 Å from the N, 4.53 Å from the Ca and 2.00 Å from the Li.", "relaxation_is_a_rough_one_from_an_extended_curve_in": "r²SCAN", "relaxation_energy_eV": {"HSE06": 1.02, "DD-r²SCAN": 1.08, "HISS": 1.15, "r²SCAN": 0.96}, "phonon_energy_meV": {"HSE06": 29, "DD-r²SCAN": 29, "HISS": 30, "r²SCAN": 28}, "Huang_Rhys_factor": {"HSE06": 32.0, "DD-r²SCAN": 33.0, "HISS": 35.0, "r²SCAN": 31.0}}], "electron_capture": {"reaction": "Ca_Ga–Li_Ga(0) + e⁻ → Ca_Ga–Li_Ga(-1)", "centre": "neutral", "energy_released_eV": {"HSE06": 0.48, "DD-r²SCAN": 0.77, "HISS": 0.88, "r²SCAN": 0.24}, "barrier_on_the_curves_eV": {"HSE06": 0.08, "DD-r²SCAN": 0.02, "HISS": 0.02}, "Marcus's_barrier_eV": {"HSE06": 0.07, "DD-r²SCAN": 0.02, "HISS": 0.01, "r²SCAN": 0.13}, "absorbed_light_that_frees_the_carrier_eV": {"HSE06": 1.46, "DD-r²SCAN": 1.78, "HISS": 1.95, "r²SCAN": 1.14}, "direct_multiphonon_cross_section_at_300_K_cm²": {"HSE06": 5.2e-15, "DD-r²SCAN": 4.6e-14, "HISS": 5.7e-14, "r²SCAN": 3.9e-16}, "its_range_among_the_hybrids_in_decades": 1.0, "in_HSE06": {"coupling_eV_per_u½Å": 0.11, "coupling_taken_at": "Ca_Ga–Li_Ga(-1)", "Sommerfeld_factor_at_300_K": 1.0, "coefficient_at_300_K_cm³_per_s": 1.4e-07, "cross_section_cm²": {"150 K": 2e-15, "450 K": 7.6e-15}, "its_activation_energy_near_300_K_eV": 0.03}}, "hole_capture": {"reaction": "Ca_Ga–Li_Ga(-1) + h⁺ → Ca_Ga–Li_Ga(0)", "centre": "attractive", "energy_released_eV": {"HSE06": 2.74, "DD-r²SCAN": 2.92, "HISS": 3.18, "r²SCAN": 2.13}, "barrier_rests_on_an_extended_curve_in": "HSE06, DD-r²SCAN and HISS", "Marcus's_barrier_eV": {"HSE06": 0.76, "DD-r²SCAN": 0.85, "HISS": 0.96, "r²SCAN": 0.39}, "emitted_light_eV": {"HSE06": 1.76, "DD-r²SCAN": 1.92, "HISS": 2.11, "r²SCAN": 1.23}, "its_width_at_0_K_eV": {"HSE06": 0.43, "DD-r²SCAN": 0.43, "HISS": 0.45, "r²SCAN": 0.41}, "doubts_on_the_cross_section": "An attractive centre often captures much faster through its hydrogen-like states.", "direct_multiphonon_cross_section_at_300_K_cm²": {"HSE06": 1.8e-23, "DD-r²SCAN": "under 1e-24", "HISS": "under 1e-24", "r²SCAN": 2e-19}, "in_HSE06": {"coupling_eV_per_u½Å": 0.013, "coupling_taken_at": "Ca_Ga–Li_Ga(0)", "Sommerfeld_factor_at_300_K": 12.0, "coefficient_at_300_K_cm³_per_s": 1.8e-16, "cross_section_cm²": {"150 K": 1.4e-24, "450 K": 2.7e-22}, "its_activation_energy_near_300_K_eV": 0.15}}, "agreement_between_methods": {"the_level_lies": {"in the gap's upper half": "HSE06, DD-r²SCAN, HISS and r²SCAN"}, "the_lower_barrier_on_the_curves_is": {"the electron's": "HSE06, DD-r²SCAN, HISS and r²SCAN"}, "the_electron's_capture_is": {"not inverted": "HSE06, DD-r²SCAN, HISS and r²SCAN"}, "the_hole's_capture_is": {"inverted": "HSE06, DD-r²SCAN, HISS and r²SCAN"}, "range_of_λ_among_the_hybrids_as_percent_of_its_mean": 11}, "atoms_in_HSE06": {"orbital_that_takes_the_carrier": "By Löwdin's projections at x = 0.5 and one k-point, which can make like atoms differ, it has 39% on Ga3 (mostly p), 6% on N1 (mostly s), 6% on N8 (mostly p), 6% on Ga1 (mostly p) and 6% on N9 (mostly p), and 7% on the half of the atoms that is furthest from the defect.", "bonds_and_near_distances_that_change_most_Å_from_0_to_-1": ["N1–Ga3 3.33 → 3.14", "N2–Li1 2.070 → 2.166", "Ga3–N10 1.866 → 1.956", "Ga3–N9 1.870 → 1.957", "N2–Ca1 2.517 → 2.431", "Ga3–N8 1.871 → 1.945", "N8–Ga4 1.995 → 1.934"], "columns": "atom | place at x = 0, in Å from the defect's middle | move to x = 1, in Å | moments at x = 0 and 1, in μB | Bader charges likewise", "nearest_atoms": ["Ca1 | -2.72 0.39 0.23 | -0.02 0.01 0.01 | 0.02 0.03 | 1.49 1.49", "Li1 | 0.27 0.79 0.57 | 0.04 -0.01 0.00 | 0.03 0.05 | 0.86 0.86", "N1 | 0.76 -0.77 -0.53 | -0.15 0.00 0.00 | 0.39 0.48 | -0.91 -0.88", "N2 | -0.60 -0.74 -0.52 | -0.14 -0.01 -0.01 | 0.36 0.35 | -0.95 -0.98", "N3 | 0.09 2.45 -0.31 | 0.01 0.00 0.00 | 0.01 0.01 | -1.76 -1.76", "N4 | 0.08 0.52 2.43 | 0.01 0.00 0.01 | 0.01 0.01 | -1.76 -1.76", "Ga1 | 1.58 -2.37 0.39 | 0.01 0.08 0.00 | 0.02 0.09 | 1.66 1.62", "Ga2 | 1.58 -0.41 -2.34 | 0.01 0.02 0.08 | 0.02 0.08 | 1.67 1.63", "N5 | -3.06 2.52 -0.32 | 0.01 0.01 0.00 | 0.00 0.00 | -1.73 -1.74", "N6 | -3.07 0.49 2.46 | 0.00 0.00 0.01 | 0.00 0.00 | -1.73 -1.74", "N7 | -4.76 -0.47 -0.31 | -0.01 -0.01 -0.01 | 0.00 0.00 | -1.73 -1.74", "Ga3 | 3.56 0.70 0.50 | -0.23 -0.19 -0.12 | 0.01 0.37 | 1.58 1.17", "N8 | 4.86 -0.41 -0.27 | 0.06 0.01 0.00 | 0.00 0.07 | -1.67 -1.68", "N9 | 3.27 0.51 2.34 | 0.02 0.01 0.01 | 0.00 0.06 | -1.67 -1.68", "N10 | 3.26 2.37 -0.27 | 0.02 -0.01 0.01 | 0.00 0.05 | -1.67 -1.68", "Ga4 | 6.50 0.52 0.37 | -0.02 0.01 0.00 | 0.00 0.01 | 1.68 1.69"]}, "curves_in_HSE06": {"columns": "x | Q in u½Å | the cell's energy in eV above its own minimum, of Ca_Ga–Li_Ga(0) | of Ca_Ga–Li_Ga(-1). Brackets mark a point that the curve leaves out, as one charge's electrons are changing their state there or before it, and a dash one that wasn't obtained.", "points": ["-1.86 | -5.91 | 2.597 | –", "-1.35 | -4.29 | 1.393 | –", "-0.87 | -2.77 | 0.591 | –", "-0.41 | -1.31 | 0.135 | (1.360)", "0.00 | 0.00 | 0.000 | 0.876", "0.25 | 0.80 | 0.051 | 0.521", "0.50 | 1.59 | 0.207 | 0.240", "0.75 | 2.39 | 0.469 | 0.062", "1.00 | 3.18 | 0.834 | 0.000", "1.38 | 4.39 | 1.577 | 0.146", "1.77 | 5.63 | 2.536 | 0.598", "2.18 | 6.94 | (3.674) | 1.388", "2.63 | 8.37 | – | 2.574"]}, "host_crystal": {"primitive_cell_Å": ["3.1839 0.0000 0.0000", "-1.5920 2.7574 0.0000", "0.0000 0.0000 5.1846"], "supercell_matrix": [[3, -1, 1], [-2, -3, 2], [1, -2, -2]], "nearest_image_Å": 12.6, "means_over_directions_in_r²SCAN": {"optical_permittivity": 5.43, "static_permittivity": 9.95, "mean_longitudinal_optical_phonon_meV": 91}, "masses_of_one_band_and_valley_in_HSE06": {"electron": {"density_of_states": 0.2, "harmonic_mean": 0.2}, "hole": {"density_of_states": 1.4, "harmonic_mean": 0.51}}}, "notes_on_the_results": {"notes_with_values_in_HSE06_unless_they_name_another_method": ["This Ca_Ga–Li_Ga(-1) lies 1.07 eV above the lowest that was found at that charge, and so is metastable. The level between the two charges' lowest states is at 1.67 eV from the valence band's edge.", "Ca_Ga–Li_Ga(-1) is never the lowest charge (a negative U), by at least 0.33 eV: 0 and -2 are equal at 1.34 eV from the valence band's edge.", "At the other charge's structure Ca_Ga–Li_Ga(-1) has a lower electronic state than the one whose values are given: by 1.12 eV in HSE06 (net spin 0 μB) and 1.21 eV in HISS (net spin 0 μB)."]}, "run_times": ["HSE06 relaxation and search for lower electronic states in our DFT code, 4 runs (156 atoms): 24 to 47 s each on one H100.", "HSE06 in our DFT code: both charges' relaxations, the points of both curves, and the searches for lower electronic states (156 atoms): 217 s on one H100.", "HSE06 relaxation of the perfect supercell, and band edges in the primitive cell, in our DFT code (156 atoms): 19 s on one H200.", "HSE06 electron–phonon couplings with the band edges in our DFT code (156 atoms): 147 s on one H100.", "DD-r²SCAN in our DFT code: both charges' relaxations, the points of both curves, and the searches for lower electronic states (156 atoms): 232 s on one H100.", "DD-r²SCAN relaxation of the perfect supercell, and band edges in the primitive cell, in our DFT code (156 atoms): 17 s on one H200.", "HISS in our DFT code: both charges' relaxations, the points of both curves, and the searches for lower electronic states (156 atoms): 351 s on one H100.", "HISS relaxation of the perfect supercell, and band edges in the primitive cell, in our DFT code (156 atoms): 28 s on one H200.", "r²SCAN in our DFT code: both charges' relaxations, the points of both curves, and the searches for lower electronic states (156 atoms): 1,001 s on 32 vCPUs (AMD EPYC 9755).", "r²SCAN relaxation of the perfect supercell, and band edges in the primitive cell, in our DFT code (156 atoms): 12 s on one H200."]}